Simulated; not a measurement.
{"material": "amorphous SiO₂/largely crystalline HfO₂ with an oxide layer of 50% Dy and 50% Sn", "family": "dipole layers between amorphous silica and largely crystalline hafnia", "design": {"dopant": "Sn", "codopant": "Dy", "share": 50}, "added_cations_1e14_per_cm2": {"Dy": 3.63, "Sn": 3.63}, "method": "Learned potentials made this structure. NEP89 quenched the two films, and PET-MAD relaxed them, and then, with every mass set to 25 u, melted the middle of the stack at 5000 K, held it at 3200 K for 4.5 ps, cooled it to 1400 K in 9 ps and then to 100 K, and relaxed it. r²SCAN in our DFT code at 500 eV (PAW, Γ point, dipole correction) then relaxed it for up to 12 steps, towards 0.12 eV/Å. Atoms tagged 0 stayed where the potentials put them, and those tagged 2 moved as one body. The undoped stacks' and crystalline oxides' values were calculated beforehand in our DFT code, with the same PAW files. A threshold shift is the vacuum step of a blank, which is the same stack with a layer of HfO₂, less this stack's. The learned potential is poor for open 4f shells, so it melted Y in place of Dy, and only the DFT relaxation tells the two apart. There Dy is trivalent, with its 4f electrons held in the core, so their levels are left out of the gap.", "check_against_measurements": "This method missed its check: for six elements, differences between mean shifts were 0.32 V off, where 0.25 was allowed and predicting no change gives 0.44. That supports a large change's direction, and not its size. The other quantities are unchecked. Measured with Dy alone, in other stacks: about −0.25 V from a 1 nm cap, of which an unknown share reached the interface (Van Elshocht et al., Journal of Vacuum Science and Technology B 27, 209, 2009). No measured shift was compared for Sn.", "limits": "There is no silicon channel, gate metal or fixed charge, and the layer was put at the interface by hand. The potentials have no explicit long-range electrostatics. PET-MAD's energies favour large dipoles more than r²SCAN's do, so it probably exaggerates differences between layers. The slab's free faces can set its gap. The melt's height is fixed by an assumed volume for each oxide, which the added thickness mostly repeats.", "note": "This is one small glass. Its step scatters from glass to glass by 0.6 to 1.2 V, depending on the layer, so only the mean of many is a prediction. A state's shares are as our DFT code divides it among the atoms, and another division would give other shares.", "caution": "Some of these results are doubtful; see the notes after them.", "zero_of_the_shifts": "The blank only adds HfO₂ to HfO₂, which should shift nothing, yet its vacuum step lies 0.26 ± 0.05 V from that of the stack with no layer, for an unknown cause. So the zero of these shifts is unsure by about that much, and those from the blank were mostly more negative than the measured ones. This layer's mean shift is negative from the blank and positive from the stack with no layer, so the calculation doesn't show which way it moves a threshold.", "threshold_shift_of_all_cells_V": {"mean": -0.231, "standard_error": 0.069, "cells": 121, "mean_from_the_stack_with_no_layer": 0.03}, "r2SCAN": {"vacuum_step_hafnia_less_silica_eV": -1.289, "slab_gap_eV": 3.225, "highest_filled_state_shares": {"O": 0.96, "Si": 0.0, "Hf": 0.02, "Dy": 0.0, "Sn": 0.02}, "lowest_empty_state_shares": {"O": 0.56, "Si": 0.04, "Hf": 0.04, "Dy": 0.01, "Sn": 0.35}, "threshold_shift_V": -0.27, "largest_force_left_eV_per_angstrom": 0.102, "dopants": {"Dy": {"effective_coordination_number": 5.53, "oxygen_bond_angstrom": 2.258, "share_of_its_oxygens_on_Si": 0.28, "share_of_its_oxygens_on_Hf": 0.72}, "Sn": {"effective_coordination_number": 4.81, "oxygen_bond_angstrom": 2.038, "share_of_its_oxygens_on_Si": 0.22, "share_of_its_oxygens_on_Hf": 0.61}}, "Si_O_Si_bridges": 45, "oxygens_on_one_Si": 7, "O_O_bonds": 0}, "structure_from_the_learned_potentials": {"cell_angstrom": [10.5, 10.5, 29.0], "elements": "O O Si O O O O Si Si O O Si O O O Si O O Si Si Si O O Si O O O Si O O Si Si O O O O O Si Si O O O Si Si O O Si O O Si O O O O O O O O O Si O Si Si O O O O Si Si O O Si O Hf O Hf O Hf Hf O O Hf Hf O O O O Hf O O O O O O O Hf O Hf O Hf O Hf O O Hf O O Hf O O O Hf O Hf O O O O O Hf O O O Hf O O O O Hf Hf O Hf Hf Hf O O O Hf O O O O O Hf O O Dy O Sn Dy O O O Sn Sn Dy O O Dy O Sn O O O O O", "tags": "0111010001010011100100100000110011000100101011101110101000011010111101111122111211212222112221121111121221112222222211111211121212211212222112221111111111111111111111", "positions_angstrom": [[2.293, 9.936, 7.196], [7.696, 0.408, 10.126], [5.405, 7.434, 12.282], [2.943, 4.87, 10.897], [10.026, 10.475, 7.401], [9.46, 7.163, 12.332], [7.614, 9.796, 6.093], [3.198, 8.731, 6.602], [0.568, 2.601, 8.669], [4.247, 1.803, 12.52], [9.346, 1.275, 5.304], [3.785, 1.266, 11.054], [1.461, 1.271, 8.677], [9.196, 4.045, 5.436], [6.569, 2.843, 13.363], [6.209, 5.97, 9.817], [7.011, 7.255, 12.715], [6.15, 9.936, 8.248], [1.002, 10.329, 8.096], [8.042, 3.182, 12.815], [3.392, 6.002, 7.478], [3.493, 7.612, 7.755], [8.109, 4.862, 12.835], [0.441, 7.893, 5.802], [5.853, 1.203, 6.286], [0.282, 7.858, 7.443], [1.754, 5.787, 7.545], [6.083, 5.442, 6.744], [5.533, 4.562, 10.293], [5.001, 0.341, 10.472], [0.398, 6.431, 8.254], [9.341, 2.633, 6.225], [5.393, 7.135, 10.672], [3.714, 2.545, 10.071], [2.081, 8.043, 5.53], [0.166, 2.857, 7.127], [4.703, 9.292, 6.12], [3.975, 4.135, 9.934], [6.062, 10.117, 6.632], [10.09, 9.16, 5.22], [4.44, 3.619, 14.523], [6.029, 2.026, 8.747], [1.286, 4.965, 10.861], [9.2, 10.286, 5.996], [0.92, 9.484, 9.52], [1.124, 3.806, 9.552], [1.006, 10.094, 11.029], [9.614, 5.577, 7.658], [10.128, 0.454, 11.306], [5.059, 2.359, 13.794], [9.647, 2.115, 9.33], [6.267, 6.156, 8.187], [4.576, 6.42, 13.223], [4.55, 5.86, 6.277], [2.398, 0.431, 11.235], [10.116, 6.56, 5.29], [7.469, 5.895, 5.97], [5.995, 3.833, 6.748], [8.076, 2.392, 7.205], [6.224, 0.549, 9.432], [5.02, 8.965, 12.665], [9.087, 5.544, 6.081], [8.987, 1.325, 10.526], [3.85, 4.76, 8.448], [0.919, 8.889, 12.145], [1.475, 6.214, 12.069], [7.733, 6.027, 10.463], [0.613, 7.369, 12.627], [6.465, 2.39, 7.23], [8.336, 2.488, 11.448], [0.525, 6.206, 9.846], [8.122, 6.29, 12.004], [6.405, 4.911, 20.096], [7.803, 0.714, 19.596], [4.579, 0.657, 21.77], [8.071, 1.919, 23.349], [3.029, 6.776, 16.182], [4.473, 5.88, 19.605], [4.105, 5.52, 14.89], [6.317, 3.07, 23.778], [2.855, 7.157, 19.046], [6.605, 7.3, 16.834], [9.817, 4.505, 22.247], [2.563, 2.265, 16.817], [4.578, 5.907, 21.765], [9.824, 0.629, 23.723], [1.068, 0.662, 21.766], [4.573, 7.167, 23.346], [5.901, 5.575, 15.957], [2.75, 9.873, 20.225], [9.827, 8.32, 23.776], [8.074, 8.635, 21.963], [4.576, 8.634, 21.958], [5.988, 1.583, 19.0], [5.549, 8.499, 15.736], [4.572, 1.919, 23.349], [7.624, 2.963, 16.51], [8.279, 6.221, 19.573], [10.006, 7.444, 19.708], [1.042, 6.148, 15.924], [9.837, 4.874, 19.974], [1.069, 1.92, 23.348], [5.739, 6.947, 18.58], [1.068, 3.386, 21.956], [1.07, 7.17, 23.343], [3.144, 1.763, 19.517], [4.376, 4.377, 18.234], [9.786, 3.491, 18.053], [6.328, 0.629, 23.721], [4.571, 3.381, 21.954], [2.821, 5.877, 23.708], [9.824, 9.757, 22.25], [8.067, 5.913, 21.766], [2.82, 4.5, 22.244], [8.069, 3.386, 21.958], [1.063, 5.91, 21.763], [8.142, 7.78, 18.152], [8.437, 2.568, 19.17], [10.255, 1.985, 16.744], [9.766, 9.042, 18.087], [10.179, 4.682, 15.485], [2.821, 8.317, 23.774], [5.195, 1.123, 14.849], [2.615, 3.34, 18.408], [9.816, 10.234, 19.928], [6.322, 5.877, 23.722], [9.89, 9.722, 16.003], [6.321, 8.319, 23.78], [4.568, 0.207, 19.558], [6.327, 9.752, 22.252], [8.079, 0.662, 21.768], [1.295, 0.717, 19.718], [1.078, 6.185, 19.541], [6.32, 4.504, 22.249], [8.209, 6.972, 15.547], [9.819, 3.071, 23.776], [2.821, 0.628, 23.716], [8.073, 7.167, 23.35], [2.82, 3.069, 23.774], [6.352, 9.855, 20.188], [0.756, 2.582, 19.145], [1.074, 8.637, 21.952], [9.818, 5.878, 23.718], [2.824, 9.753, 22.249], [1.073, 4.912, 17.847], [0.556, 7.364, 14.281], [9.054, 8.52, 14.414], [7.59, 10.131, 14.306], [1.392, 0.813, 16.096], [7.971, 4.743, 15.344], [0.762, 7.592, 17.4], [8.266, 5.08, 17.884], [0.506, 3.956, 12.021], [5.628, 9.804, 14.325], [2.729, 8.536, 17.365], [6.461, 3.548, 18.268], [2.658, 4.781, 20.133], [1.15, 1.658, 14.288], [8.468, 1.078, 15.854], [4.263, 9.576, 18.021], [0.658, 3.524, 13.969], [2.473, 9.689, 15.721], [9.046, 2.828, 14.032], [2.111, 4.87, 14.709], [8.219, 10.452, 17.819], [1.174, 10.161, 18.002]]}, "structure_after_r2SCAN": {"cell_angstrom": [10.5, 10.5, 29.0], "elements": "O O Si O O O O Si Si O O Si O O O Si O O Si Si Si O O Si O O O Si O O Si Si O O O O O Si Si O O O Si Si O O Si O O Si O O O O O O O O O Si O Si Si O O O O Si Si O O Si O Hf O Hf O Hf Hf O O Hf Hf O O O O Hf O O O O O O O Hf O Hf O Hf O Hf O O Hf O O Hf O O O Hf O Hf O O O O O Hf O O O Hf O O O O Hf Hf O Hf Hf Hf O O O Hf O O O O O Hf O O Dy O Sn Dy O O O Sn Sn Dy O O Dy O Sn O O O O O", "tags": "0111010001010011100100100000110011000100101011101110101000011010111101111122111211212222112221121111121221112222222211111211121212211212222112221111111111111111111111", "positions_angstrom": [[2.293, 9.936, 7.196], [7.676, 0.417, 10.131], [5.319, 7.614, 12.163], [2.889, 4.992, 10.874], [10.026, 10.475, 7.401], [9.405, 7.436, 12.11], [7.614, 9.796, 6.093], [3.198, 8.731, 6.602], [0.568, 2.601, 8.669], [4.406, 1.595, 12.631], [9.346, 1.275, 5.304], [3.819, 1.288, 11.103], [1.461, 1.271, 8.677], [9.196, 4.045, 5.436], [6.452, 3.299, 13.187], [6.154, 6.095, 9.791], [6.935, 7.439, 12.562], [6.15, 9.936, 8.248], [1.002, 10.329, 8.096], [7.964, 3.432, 12.615], [3.392, 6.002, 7.478], [3.493, 7.612, 7.755], [8.137, 5.1, 12.607], [0.441, 7.893, 5.802], [5.853, 1.203, 6.286], [0.282, 7.858, 7.443], [1.754, 5.787, 7.545], [6.083, 5.442, 6.744], [5.508, 4.702, 10.348], [4.958, 0.355, 10.418], [0.398, 6.431, 8.254], [9.341, 2.633, 6.225], [5.303, 7.28, 10.558], [3.787, 2.658, 10.266], [2.081, 8.043, 5.53], [0.166, 2.857, 7.127], [4.703, 9.292, 6.12], [3.966, 4.236, 9.98], [6.062, 10.117, 6.632], [10.09, 9.16, 5.22], [4.228, 3.801, 14.323], [6.029, 2.026, 8.747], [1.23, 5.035, 10.835], [9.2, 10.286, 5.996], [0.908, 9.532, 9.534], [1.128, 3.817, 9.538], [0.992, 10.23, 11.007], [9.614, 5.577, 7.658], [10.089, 0.55, 11.308], [5.078, 2.602, 13.76], [9.634, 2.13, 9.304], [6.267, 6.156, 8.187], [4.496, 6.586, 13.09], [4.55, 5.86, 6.277], [2.379, 0.562, 11.236], [10.116, 6.56, 5.29], [7.469, 5.895, 5.97], [5.995, 3.833, 6.748], [8.076, 2.392, 7.205], [6.213, 0.553, 9.422], [4.888, 9.133, 12.51], [9.087, 5.544, 6.081], [8.935, 1.388, 10.505], [3.85, 4.76, 8.448], [0.949, 9.036, 12.106], [1.388, 6.321, 12.052], [7.699, 6.248, 10.309], [0.546, 7.53, 12.515], [6.465, 2.39, 7.23], [8.196, 2.587, 11.322], [0.48, 6.236, 9.836], [8.087, 6.546, 11.827], [6.119, 5.328, 19.741], [7.53, 1.196, 19.241], [4.299, 1.152, 21.416], [7.791, 2.414, 22.994], [2.852, 7.097, 15.921], [4.202, 6.292, 19.25], [3.91, 5.728, 14.735], [6.037, 3.565, 23.423], [2.619, 7.589, 18.732], [6.421, 7.652, 16.525], [9.537, 5.0, 21.892], [2.246, 2.587, 16.511], [4.299, 6.402, 21.41], [9.544, 1.123, 23.369], [0.788, 1.157, 21.411], [4.293, 7.661, 22.992], [5.721, 5.855, 15.734], [2.491, 10.349, 19.876], [9.547, 8.815, 23.422], [7.795, 9.13, 21.608], [4.296, 9.129, 21.603], [5.725, 2.046, 18.584], [5.374, 8.892, 15.474], [4.292, 2.414, 22.995], [7.551, 3.419, 16.256], [8.005, 6.667, 19.239], [9.734, 7.916, 19.402], [0.864, 6.458, 15.758], [9.566, 5.36, 19.645], [0.789, 2.415, 22.993], [5.506, 7.359, 18.259], [0.788, 3.881, 21.602], [0.79, 7.665, 22.988], [2.865, 2.235, 19.202], [4.068, 4.82, 17.829], [9.479, 3.879, 17.621], [6.048, 1.124, 23.366], [4.291, 3.876, 21.6], [2.541, 6.372, 23.354], [9.544, 10.252, 21.895], [7.787, 6.407, 21.411], [2.54, 4.995, 21.889], [7.789, 3.88, 21.604], [0.783, 6.405, 21.408], [7.893, 8.23, 17.83], [8.153, 3.044, 18.834], [9.989, 2.336, 16.374], [9.526, 9.46, 17.836], [9.962, 4.985, 15.3], [2.541, 8.812, 23.42], [5.505, 1.492, 14.894], [2.32, 3.743, 18.041], [9.547, 10.688, 19.609], [6.042, 6.372, 23.368], [9.719, 10.16, 15.668], [6.041, 8.814, 23.425], [4.304, 0.691, 19.2], [6.047, 10.247, 21.897], [7.799, 1.157, 21.413], [1.023, 1.178, 19.379], [0.799, 6.63, 19.228], [6.04, 4.999, 21.894], [8.022, 7.369, 15.232], [9.539, 3.566, 23.422], [2.541, 1.123, 23.362], [7.793, 7.662, 22.996], [2.54, 3.564, 23.42], [6.076, 10.351, 19.837], [0.456, 3.004, 18.759], [0.794, 9.132, 21.598], [9.538, 6.373, 23.364], [2.544, 10.248, 21.895], [0.804, 5.304, 17.566], [0.366, 7.6, 14.141], [8.945, 8.89, 14.102], [7.447, 10.435, 13.886], [1.087, 1.074, 15.809], [7.775, 5.156, 15.008], [0.539, 7.964, 17.157], [7.998, 5.57, 17.534], [0.387, 4.09, 11.945], [5.49, 10.181, 14.046], [2.53, 8.908, 17.058], [6.191, 4.027, 17.88], [2.388, 5.226, 19.785], [1.023, 1.888, 13.99], [8.149, 1.431, 15.538], [4.016, 10.024, 17.688], [0.483, 3.745, 13.901], [2.261, 10.008, 15.417], [8.912, 3.048, 13.851], [1.925, 5.078, 14.63], [7.996, 10.869, 17.503], [0.92, 10.545, 17.706]]}, "notes_on_the_results": {"known_limit": "Where our DFT code holds a lanthanide's 4f shell in the core, it uses pslibrary's PAW files with an added f projector. That projector was set by agreement with VASP, so a repeat in VASP isn't wholly independent. "}, "run_times": ["melt and quench of 2 cells with the learned potential PET-MAD, 64 runs (166 atoms): 2,540 to 7,335 s each on 4 vCPUs (AMD EPYC, Intel Xeon).", "r²SCAN relaxation in our DFT code, 127 runs (166 atoms): 110 to 2,167 s each on 16 vCPUs (AMD EPYC, Intel Xeon).", "HSE06 single point in our DFT code, 3 runs (166 atoms): 571 to 743 s each on 16 vCPUs (AMD EPYC)."]}